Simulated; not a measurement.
{"formula": "DyTiO3Cl", "space_group": "C2/m", "property": "Bader charges", "method": {"name": "r²SCAN, with Bader's analysis of the density", "program": "our DFT code", "known_error": "In our tests on ten compounds of lanthanides with 4f in the core, our DFT code's charge on the lanthanide was 0.03 to 0.08 e higher than VASP's, and no other element's differed by more."}, "notes": ["Sites are numbered by element in the order of the structure's list, and are given only where an element's atoms differ by 0.05 e or more.", "A Bader charge is not an oxidation state: in a salt it's usually smaller, and in an alloy it also counts how the atoms share the space.", "Our own script averages the atoms' charges, and gives any maximum of the density on a bond between two like atoms of a non-metal or metalloid to those atoms.", "The remaining notes are on the crystal's structure and ground state.", "Dy is calculated as trivalent, with its 4f electrons held in the core, so their moment and levels are left out. Its PAW file is pslibrary's, regenerated with an added f projector that was set by agreement with VASP.", "The gap in r²SCAN is usually too narrow, but the 4f levels that are left out, above all Pr's and Tb's, can really lie inside a wide gap, and make the real one narrower still."], "structure": {"cell": {"a": 9.758, "b": 3.886, "c": 9.818, "beta": 106.74}, "sites": [["Dy", "4i", 0.222, 0, 0.2043], ["Ti", "4i", 0.3811, 0, 0.57], ["O", "4i", 0.1684, 0, 0.4351], ["O", "4i", 0.3502, 0, 0.7483], ["O", "4i", 0.4222, 0, 0.3757], ["Cl", "4i", 0.113, 0, 0.9041]], "relaxed_in": "r²SCAN", "starting_structure": "a calculated one from the Materials Project"}, "values": {"mean_charges_e": {"Dy": 2.2, "Ti": 2.34, "O": -1.26, "Cl": -0.77}, "charges_of_unlike_sites_e": {"O1": -1.28, "O2": -1.27, "O3": -1.23}, "mean_basin_volumes_Å3": {"Dy": 14.0, "Ti": 7.0, "O": 13.7, "Cl": 27.1}}, "ground_state": {"method": "r²SCAN", "program": "our DFT code", "energy_above_hull_meV_per_atom": 0, "magnetic_order_without_4f_moments": "none"}, "run_times": {"this_property": ["Our DFT code, r²SCAN single point with Bader charges (12 atoms, 240 k-points): 27 s on 4 vCPUs (AMD EPYC)."]}}